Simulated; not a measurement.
{"formula": "CaIn2TiO6", "space_group": "R3", "property": "large polarons", "method": {"name": "r²SCAN, by Fröhlich's model and Feynman's solution of it, from the band masses, the Born charges and the vibrations at Γ", "program": "dft", "known_error": "In our tests on six simple semiconductors and halides, the electrons' coupling lay within 20% of the value that follows from measurements in five (listed by Devreese, arXiv:cond-mat/0004497) and was half of it in CuCl (whose measured phonon we took from memory), and holes, edges of d or f bands and compounds of Pb, Bi or Po weren't tested."}, "notes": ["Spin–orbit coupling is left out. Where an edge is made of the levels of In, other than s levels, it can change that carrier's mass severalfold, and the other values change with the mass.", "Masses are in electron masses, at the polar phonons' energy from each band edge, and α is the Fröhlich coupling. The model leaves out short-range forces, which can trap a carrier whatever its α.", "Here k is in the reciprocal vectors of the cell that is given.", "The remaining notes are on the crystal's structure and ground state.", "In a wide-gap oxide of Ti, V, Nb, Ta, Mo or W, the gap in r²SCAN is typically 0 to 15% below the measured edge of absorption, by our tests."], "values": {"electron_frohlich_coupling": 1.51, "electron_polaron_binding_meV": 116, "electron_polaron_mass_m_e": 0.66, "hole_frohlich_coupling": null, "hole_polaron_binding_meV": null, "hole_polaron_mass_m_e": null, "mean_longitudinal_polar_phonon_meV": 75}, "structure": {"cell": {"a": 5.449, "c": 14.524}, "sites": [["Ca", "3a", 0, 0, 0], ["In", "3a", 0, 0, 0.2178], ["In", "3a", 0, 0, 0.7209], ["Ti", "3a", 0, 0, 0.5118], ["O", "9b", 0.0282, 0.338, 0.1181], ["O", "9b", 0.0676, 0.6858, 0.2745]], "relaxed_in": "r²SCAN", "starting_structure": "a calculated one from the Alexandria database"}, "ground_state": {"method": "r²SCAN", "program": "dft", "energy_above_hull_meV_per_atom": 95, "magnetic_order": "none"}, "notes_on_the_results": {"notes": ["ε∞ is 4.55 and ε₀ is 16.9, and 1/ε∞ − 1/ε₀, as a mean over directions, is 0.161. The longitudinal polar modes that screen most lie between 47 and 84 meV.", "Electrons, at Γ: the conductivity mass is 0.50, and α uses ⟨√m⟩² = 0.48. Summed over the polar modes, α is 1.51, and with a mean phonon of 75 meV the length √(ħ/2mω) is 10.3 Å. The polaron is bound by 116 meV, and its mass is 0.66.", "Holes, at a point near k = (0, 0.03, 0.55): the conductivity mass is 6.0, and α uses ⟨√m⟩² = 5.6. Summed over the polar modes, α is 5.15, and with a mean phonon of 75 meV the length √(ħ/2mω) is 3.0 Å. The polaron is bound by 419 meV, and its mass is 25. So heavy a carrier, with so short a length, may really be a small polaron, which this model doesn't describe. Many carriers would lie further from the edge than the band was followed, so the conductivity mass and the polaron's mass are rough. None of these numbers for the holes counts as a value, since in r²SCAN another valley at a point near k = (0.55, −0.24, 0.49), or a flat stretch of the band, lies within 0.05 eV of their edge, and the model leaves that out.", "Each band within 0.12 eV of an edge is calculated out to 0.4 Å⁻¹ from it, and interpolated smoothly between the calculated directions. The conductivity mass is from the carriers' mean squared speed in those bands, by Boltzmann's weights. Their kT is set to two fifths of the phonons' energy, so that a parabolic band's current would be carried at that energy.", "For the coupling and the range of masses, a band is taken as a parabola in each direction, which understates α and the polaron's mass where it flattens further out. Where it doesn't reach the phonons' energy, the parabola is fitted where it comes nearest to that, and is rough. In the coupling, a split-off band counts by its Boltzmann factor at 300 K, or is left out if it's over 0.04 eV away and flat in some direction. A polaron's mass is the conductivity mass times the factor that Feynman's whole solution gives for the ellipsoid that best fits its band."]}, "run_times": {"this_property": ["r²SCAN DFPT Γ-point phonons, permittivity and Born charges with their ground state (10 atoms, 98 k-points, further k-points of its own for the field's response): 28 s on 16 vCPUs (Intel Xeon).", "r²SCAN single point with band energies, 5 runs (10 atoms, 98 k-points): from 9 s (bands at 1 k-point) to 28 s (bands at 77 k-points) on 4 vCPUs (Intel Xeon), summing to 73 s.", "r²SCAN single point with band energies (10 atoms, 98 k-points, bands at 393 k-points): 26 s on 16 vCPUs (Intel Xeon).", "Together these used 19 vCPU-minutes."]}}